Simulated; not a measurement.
{"property": "adsorption energy", "adsorbate": "OH", "adsorbate_name": "hydroxyl radical", "adsorbate_formula": "HO", "surface": "bare Al(111)", "series": ["Adsorption of OHx on bare Al(111), changing the number of H", "Adsorption of the radicals CH3, NH2, OH and F on bare Al(111), changing the element", "Adsorption of OH on the close-packed faces of bare metals, changing the metal"], "definition": "The energy of the slab with one adsorbate, less those of the relaxed clean slab and the free adsorbate, so that a negative one means binding. It has no zero-point, thermal or spin–orbit term.", "method": "Plane-wave PAW DFT, with a dipole correction and Gaussian smearing of 0.2 eV, extrapolated to none. r²SCAN+rVV10 relaxed the slabs at a cutoff of 570 eV with a shifted 2×2 mesh, and their energies are single points with a Γ-centred 3×3 mesh. rev-vdW-DF2, vdW-DF2 and RPBE each relaxed the lowest structure and its references again, with no search of its own (so a looser form may be lower in it) and with the slab scaled to its own lattice, at 510 eV (570 for vdW-DF2). The free adsorbate is in a box, at Γ with 0.01 eV of smearing. The DFT code's cutoffs are the middle of a smooth edge, and its single points have its search for lower electronic states. The slab's runs have no spin, and that with the adsorbate was tested for a magnetic state.", "slab": "The slab was cut from the bulk crystal, with 4 atomic layers. The lowest 2 are held at the bulk's places. Its cell has 64 Al, and one adsorbate on one side, which is 0.91 per nm².", "search": "The learned potential PET-MAD with D3 and another learned potential proposed poses from 208 starts and 24 further moves. DFT took a few steps in 7 trials, and went on to relax 4. The search was for the whole molecule, and didn't look for its reactions, whose products may lie much lower. Starts were put in contact, so a barrier may lie between the gas and a structure here.", "known_errors": "Against 21 measured energies of atoms, CH₃, CO and NO on late transition metals, most at a higher coverage than ours, r²SCAN+rVV10 failed our check. It missed them by 0.55 eV on average (23% of their mean), always binding too strongly, and changes between like cases by 0.14 eV (38%). The other methods' errors in the energies were 20% in rev-vdW-DF2, 8% in vdW-DF2 and 8% in RPBE. For CO and NO alone r²SCAN+rVV10's error was 51%, and it put CO on another site on 4 of 5 metals where it is measured on top. Against the RPA on its own structures, on Cu, Ru, Mo and TiN, r²SCAN+rVV10 bound molecules more strongly by 0.42 eV on average (44%, in 38 cases), and atoms and radicals by 0.45 eV (12%, in 17). rev-vdW-DF2 did so by 21% and 13%. In 70 random cases, two searches that were at least as thorough as this one differed by over 0.05 eV in five (by up to 1.2 eV, or about 50%), and in a sixth only one of them found a minimum with the molecule whole. So a lower structure is missed in a few per cent or more. In 25 cases, 1.3 to 2 times the area moved the energy by 0.02 eV on average (1%), and 0.19 at most. On ten metallic faces two more held layers moved CO's and O's energies by 0.06 eV on average (2%), and by 0.13 at most.", "doubts": ["Some of these results are doubtful; see the notes after them."], "adsorption_energy_eV": {"r²SCAN+rVV10": -3.94, "rev-vdW-DF2": -4.09, "vdW-DF2": -3.83, "RPBE": -3.49}, "agreement": "The 4 functionals agree on the sign. They span 0.60 eV, or 15% of r²SCAN+rVV10's value.", "in_r²SCAN+rVV10": {"geometry": {"about": "A bond here is a distance within 0.4 Å of the sum of two covalent radii, or 0.3 Å with H.", "binding": "Its O is bonded to 3 Al of the surface, in a hollow with no atom of the next layer beneath it.", "bonds_to_the_surface": {"adsorbate O to surface Al": {"ang": [2.03, 2.03, 2.05], "bond_index_ICOBI": [0.31, 0.31, 0.3]}}, "height_of_its_lowest_O_over_the_outermost_Al_ang": 1.06, "its_most_changed_bonds_free_and_adsorbed_ang": {"O–H": [[0.973, 0.971]]}, "largest_move_in_the_slab_but_for_H_ang": {"Al": 0.11}, "shortest_distance_to_its_periodic_images_ang": 11.28}, "parts_of_the_energy_eV": {"straining_the_slab": 0.1, "straining_the_adsorbate": 0.01, "joining_the_two_in_those_shapes": -4.05}, "rVV10's_term_within_the_whole_eV": -0.1, "bader_charges_e": {"warning": "Some basins in these runs were ill defined or lay off the nuclei, so these charges are less sure than usual.", "net_on_the_adsorbate's_atoms": -1.04, "at_its_closest_bonds_before_and_after": {"adsorbate O": [-0.56, -1.64], "surface Al": [0.01, 0.32]}}, "dipole_of_the_free_adsorbate_debye": 1.64, "work_function_clean_and_covered_eV": [4.17, 3.73], "moments_muB": {"free_adsorbate": 1.0, "clean_slab": 0.0, "slab_with_the_adsorbate": 0.0, "of_which_on_the_adsorbate_by_hirshfeld": 0.0}, "vibrations": {"about": "Harmonic and unscaled. The slab is fixed but for atoms bonded to the adsorbate (unless 6.5 or more times as heavy as their partner), so some modes are partly the slab's. The zero-point change is with all of it fixed. The adsorbed list has only modes with over 12% of their kinetic energy on the adsorbate. Modes against the surface are rough, and those under 100 cm⁻¹ aren't listed.", "free_per_cm": [3716], "adsorbed_per_cm": [3646, 656, 633, 426, 252, 229, 216, 208, 170, 166, 164], "change_of_zero_point_energy_on_adsorption_eV": 0.12}, "other_relaxed_structures": [{"binding": "Its O is bonded to 2 Al of the surface.", "closest_bonds": ["adsorbate O to surface Al, 1.91 Å", "adsorbate O to surface Al, 1.92 Å"], "energy_from_the_same_zero_eV": -3.91}, {"binding": "Its O is bonded to 1 Al of the surface.", "closest_bonds": ["adsorbate O to surface Al, 1.74 Å"], "energy_from_the_same_zero_eV": -3.72}], "structure": {"about": "In Å, from the slab's nearest atom, with z along the outward normal.", "cell_ang": [[11.281, 0.0, 0.0], [-5.641, 9.77, 0.0], [0.0, 0.0, 24.0]], "adsorbate": ["O -1.48 -0.87 1.09", "H -1.46 -0.88 2.06"], "nearest_atoms_of_the_slab": ["Al 0.00 0.00 0.00", "Al -1.49 -2.59 0.00", "Al -2.99 0.00 0.01", "Al 1.35 -2.50 0.00", "Al -1.50 2.42 -0.01", "Al -4.33 -2.50 -0.01", "Al -1.50 0.75 -2.27", "Al -2.89 -1.66 -2.27", "Al -0.08 -1.68 -2.28", "Al 2.75 -0.04 0.05"]}}, "as_the_other_functionals_relaxed_it": {"rev-vdW-DF2": {"lattice_longer_by_percent": 1.3, "bond_from_its_O_to_Al_ang": 2.06}, "vdW-DF2": {"lattice_longer_by_percent": 2.6, "binding": "Its O is bonded to 2 Al of the surface.", "bond_from_its_O_to_Al_ang": 1.94}, "RPBE": {"lattice_longer_by_percent": 1.9, "bond_from_its_O_to_Al_ang": 2.09}}, "orbital_levels_from_the_vacuum_eV": {"about": "An empty level within 1.2 eV of the vacuum is left out.", "r²SCAN+rVV10": {"free_adsorbate": {"highest_filled": -7.69, "lowest_empty": -5.34}}}, "notes_on_the_results": {"doubts": ["In vdW-DF2 an atom of the slab far from the adsorbate moved by 0.2 Å, so that value may depend on the size of the cell, and compare two forms of the slab."]}, "runs_below": "They are those on the slab with its adsorbate, and any that ran out of memory. The references' had like inputs, and are left out with their warnings. The first steps were stopped after six on purpose, which the DFT code can call a failure.", "run_times": ["relaxations with a learned potential, and not DFT (66 atoms): 13 s on one shared H100.", "search for poses with the learned potential PET-MAD-S 1.6.0 and D3 (66 atoms): 508 s on 16 vCPUs (AMD EPYC).", "r²SCAN+rVV10 first steps from several poses in the DFT code, 2 runs (66 atoms): 136 to 269 s each on 8 vCPUs (AMD EPYC, Intel Xeon).", "r²SCAN+rVV10 relaxation (66 atoms): 35 s on 8 vCPUs (AMD EPYC).", "r²SCAN+rVV10 forces at displaced structures, for vibrations, in the DFT code, 2 runs (66 atoms): 556 to 761 s each on 8 vCPUs (AMD EPYC).", "r²SCAN+rVV10 single point, 5 runs (66 atoms): 32 to 387 s each on 8 vCPUs (AMD EPYC).", "rev-vdW-DF2 relaxation (66 atoms): 37 s on 8 vCPUs (AMD EPYC).", "rev-vdW-DF2 single point (66 atoms): 22 s on 8 vCPUs (AMD EPYC).", "vdW-DF2 relaxation (66 atoms): 151 s on 8 vCPUs (AMD EPYC).", "vdW-DF2 single point (66 atoms): 27 s on 8 vCPUs (AMD EPYC).", "RPBE relaxation (66 atoms): 17 s on 8 vCPUs (AMD EPYC).", "RPBE single point (66 atoms): 44 s on 8 vCPUs (AMD EPYC)."]}